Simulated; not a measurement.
{"formula": "Sr2N2Cl", "space_group": "C2/c", "property": "magnetic ground state among collinear orders", "method": {"name": "r²SCAN", "program": "dft", "known_error": "On insulators without a U in our tests, it told rightly whether a magnet has a net moment or is an antiferromagnet in 124 of 135, missed measured ordered moments by 0.4 μB on average, and gave an order to 9 of 22 that really have none. Its competing phases and elements may have used any of our builds. Put on one zero, their energies agreed within 0.13 meV per atom in nine of ten, but about one magnetic run in fifty ended in another state."}, "notes": ["The moments are spins alone, and a site's is that within a sphere whose radius is about 0.4 of its atom's shortest bond."], "caution": "Some of these results are doubtful; see the notes after them.", "values": {"magnetic_order": "antiferromagnetic", "kind_of_order_is_decided_in_this_method": true, "net_moment_μB_per_formula_unit": 0.0, "site_moments_μB": {"N": [0.11, -0.11]}, "list_of_orders": [{"order": "the ground state's order", "energy_meV_per_magnetic_atom": -7.3}, {"order": "parallel spins", "energy_meV_per_magnetic_atom": 0}]}, "structure": {"cell": {"a": 14.647, "b": 4.108, "c": 6.825, "beta": 102.7}, "sites": [["Sr", "8f", 0.1479, 0.2032, 0.1575], ["N", "8f", 0.222, 0.3587, 0.5273], ["Cl", "4e", 0, 0.7354, 0.25]], "relaxed_in": "r²SCAN", "starting_structure": "a calculated one from the Alexandria database"}, "ground_state": {"method": "r²SCAN", "program": "dft", "energy_above_hull_meV_per_atom": 15}, "notes_on_the_results": {"notes": ["By their coarse meshes of k-points, the list's energies can be several meV off.", "Spins are parallel out to 1.32 Å, and opposed in all of the N–N pairs at 3.36 Å and in half at 3.61 Å.", "This is the lowest state found from seven collinear starts. The list's distances and energies, per N, are from rougher runs with fewer k-points, on the structure relaxed from parallel spins. With the two compared states relaxed and with the full k-points, this state lies 11.0 meV per N below parallel spins.", "In its magnetic order, a distortion shifts atoms by up to 0.01 Å, which is averaged out in the structure that is given.", "In r²SCAN, a gap as narrow as this crystal's is often half the real one, or less."]}}